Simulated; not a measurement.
{"series": "Ca on Si's site in different crystals, at a charge of −2, as a scatterer of heat", "what_changes": "the host, in order of its own conductivity", "about": "These values are gathered from the members' own records, and the series may have further members that aren't given here. A pair of members is compared in the methods that have both. The methods disagree on it if two put it in opposite orders, each by more than any stated margin, and it's otherwise too close to tell if one is within that margin. Signs are counted likewise. A percentage is null where the mean size is within the margin. Agreement between methods doesn't show that they're right.", "quantities": [{"quantity": "the thermal resistivity that 1e20 defects per cm³ add at 300 K, in m K/kW", "methods_and_checks": ["Each value is from VASP's force constants in that method, our T-matrix for one defect, and phono3py's Boltzmann equation, with our own sum over the three lowest branches. HSE06 and PBEsol take part of their force constants from r²SCAN, so the three aren't independent. Scattering by free carriers is left out, and for dopants that give them the measured added resistivity is typically four times r²SCAN's. For other impurities r²SCAN's is typically off by a factor of 1.6, either way. Both missed our pass mark of 1.5. Defects nearly always lower the conductivity, so the tally of signs says little here."], "members": [{"member": "ordered SiGe", "note": "It's rough in PBEsol, for a reason that its own record gives. In r²SCAN the guest has moved 0.9 Å off the site of the Si that it replaces, so it isn't a plain substitution.", "r²SCAN": 21.3, "HSE06": 19.4, "PBEsol": 23.6}, {"member": "β-Si3N4", "note": "Our conductivity of pure β-Si3N4 is 1.5 to 2 times the measured one.", "r²SCAN": 11.7, "HSE06": 11.3, "PBEsol": 13.6}, {"member": "4H-SiC", "note": "It's at 2a (0, 0, 0).", "r²SCAN": 3.35, "HSE06": 3.33, "PBEsol": 3.64}], "agreement": {"all methods": {"on_each_member's_sign": {"agree": 3, "disagree": 0}, "on_each_pair's_order": {"agree": 3, "disagree": 0}}, "HSE06 against r²SCAN": {"on_each_member's_sign": {"agree": 3, "disagree": 0}, "on_each_pair's_order": {"agree": 3, "disagree": 0}, "mean_difference": -0.773, "mean_absolute_difference_as_percent_of_the_mean_size": 6.4, "mean_absolute_difference_in_changes_between_members_as_percent_of_their_mean_size": 10.5}, "PBEsol against r²SCAN": {"on_each_member's_sign": {"agree": 3, "disagree": 0}, "on_each_pair's_order": {"agree": 3, "disagree": 0}, "mean_difference": 1.5, "mean_absolute_difference_as_percent_of_the_mean_size": 12.4, "mean_absolute_difference_in_changes_between_members_as_percent_of_their_mean_size": 11.2}}}, {"quantity": "the fall in the conductivity, as a mean over directions, at 300 K with 1e20 defects per cm³, in per cent", "methods_and_checks": ["Each value is from VASP's force constants in that method, our T-matrix for one defect, and phono3py's Boltzmann equation, with our own sum over the three lowest branches. HSE06 and PBEsol take part of their force constants from r²SCAN, so the three aren't independent. Scattering by free carriers is left out, and for dopants that give them the measured added resistivity is typically four times r²SCAN's. For other impurities r²SCAN's is typically off by a factor of 1.6, either way. Both missed our pass mark of 1.5. Defects nearly always lower the conductivity, so the tally of signs says little here."], "members": [{"member": "ordered SiGe", "note": "It's rough in PBEsol, for a reason that its own record gives. In r²SCAN the guest has moved 0.9 Å off the site of the Si that it replaces, so it isn't a plain substitution.", "r²SCAN": 73.2, "HSE06": 72.1, "PBEsol": 71.7}, {"member": "β-Si3N4", "note": "Our conductivity of pure β-Si3N4 is 1.5 to 2 times the measured one.", "r²SCAN": 70.9, "HSE06": 70.2, "PBEsol": 69.1}, {"member": "4H-SiC", "note": "It's at 2a (0, 0, 0).", "r²SCAN": 58.0, "HSE06": 60.1, "PBEsol": 60.1}], "agreement": {"margin": 1.0, "all methods": {"on_each_member's_sign": {"agree": 3, "disagree": 0}, "on_each_pair's_order": {"agree": 3, "disagree": 0}}, "HSE06 against r²SCAN": {"on_each_member's_sign": {"agree": 3, "disagree": 0}, "on_each_pair's_order": {"agree": 3, "disagree": 0}, "mean_difference": 0.1, "mean_absolute_difference_as_percent_of_the_mean_size": 1.9, "mean_absolute_difference_in_changes_between_members_as_percent_of_their_mean_size": 21.1}, "PBEsol against r²SCAN": {"on_each_member's_sign": {"agree": 3, "disagree": 0}, "on_each_pair's_order": {"agree": 3, "disagree": 0}, "mean_difference": -0.4, "mean_absolute_difference_as_percent_of_the_mean_size": 2.7, "mean_absolute_difference_in_changes_between_members_as_percent_of_their_mean_size": 25.7}}}, {"quantity": "the guest's mean stiffness against being moved alone, as a change in per cent from that of the atom that it replaces", "methods_and_checks": ["Each value is from VASP's force constants in that method, our T-matrix for one defect, and phono3py's Boltzmann equation, with our own sum over the three lowest branches. HSE06 and PBEsol take part of their force constants from r²SCAN, so the three aren't independent. Scattering by free carriers is left out, and for dopants that give them the measured added resistivity is typically four times r²SCAN's. For other impurities r²SCAN's is typically off by a factor of 1.6, either way. Both missed our pass mark of 1.5."], "members": [{"member": "ordered SiGe", "note": "It's rough in PBEsol, for a reason that its own record gives. In r²SCAN the guest has moved 0.9 Å off the site of the Si that it replaces, so it isn't a plain substitution.", "r²SCAN": -54.0, "HSE06": -55.0, "PBEsol": -56.0}, {"member": "β-Si3N4", "note": "Our conductivity of pure β-Si3N4 is 1.5 to 2 times the measured one.", "r²SCAN": -47.0, "HSE06": -47.0, "PBEsol": -47.0}, {"member": "4H-SiC", "note": "It's at 2a (0, 0, 0).", "r²SCAN": -36.0, "HSE06": -38.0, "PBEsol": -38.0}], "agreement": {"margin": 2.0, "all methods": {"on_each_member's_sign": {"agree": 3, "disagree": 0}, "on_each_pair's_order": {"agree": 3, "disagree": 0}}, "HSE06 against r²SCAN": {"on_each_member's_sign": {"agree": 3, "disagree": 0}, "on_each_pair's_order": {"agree": 3, "disagree": 0}, "mean_difference": -1.0, "mean_absolute_difference_as_percent_of_the_mean_size": 2.2, "mean_absolute_difference_in_changes_between_members_as_percent_of_their_mean_size": 11.1}, "PBEsol against r²SCAN": {"on_each_member's_sign": {"agree": 3, "disagree": 0}, "on_each_pair's_order": {"agree": 3, "disagree": 0}, "mean_difference": -1.33, "mean_absolute_difference_as_percent_of_the_mean_size": 2.9, "mean_absolute_difference_in_changes_between_members_as_percent_of_their_mean_size": 11.1}}}]}